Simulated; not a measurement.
{"reaction": "Mo(C2Me2)(CO)5 → Mo(C2Me2)(CO)4 + CO", "what": "Loss of CO from (2-butyne)pentacarbonylmolybdenum as a neutral molecule, in the gas", "ligands": {"C2Me2": "2-butyne", "CO": "carbonyl"}, "about": "Each species is calculated as one uncharged molecule in vacuum, in its lowest form found, whatever its form in a real solid, liquid or vapour. Molecules are chosen to fill series, and some have never been made.", "series": ["Loss of CO from M(C2Me2)(CO)5 as a neutral molecule, in the gas", "Loss of CO from Mo(CO)5Z (Z neutral) as a neutral molecule, in the gas"], "method": {"program": "The DFT code, in Gaussian basis sets, with all electrons and scalar relativity (X2C).", "structures": "Shapes, conformers and spins were searched with the learned potential OrbMol-v2. The lowest few of each spin were then relaxed in PBE0-D3(BJ), which also gave the harmonic vibrations. That used x2c-TZVPPall on C and H, and the energies' basis on other atoms.", "energies": "Single points on those structures, each with a search for lower electronic states, in x2c-TZVPPall (quadruple zeta from K on) with added diffuse functions, and with no counterpoise correction. Open shells are unrestricted, and so is a singlet where that lowers it. Each species has the spin that is lowest in ωB97M-V, which is the main method. ωB97M(2) is a double hybrid. Its second-order term can fail badly for a partly filled d shell, above all in the first row.", "CCSD(T)": "On restricted Hartree–Fock orbitals, in x2c-TZVPPall, plus MP2's change on going to x2c-QZVPPall with added diffuse functions. Hf to Hg instead have cc-pwCVTZ-PP and cc-pwCVQZ-PP, with core potentials. The valence is correlated, with any shells just under it, and the rest is frozen. It isn't extrapolated to a complete basis.", "thermal_terms": "An ideal gas at 1 bar, of rigid rotors with PBE0-D3(BJ)'s unscaled harmonic vibrations. The entropy of modes under about 100 cm⁻¹ is damped by Grimme's formula. Only one conformer counts, so entropies and free energies of floppy molecules are rough. All the methods share these terms, and the spin–orbit shift.", "charges_and_bond_orders": "Intrinsic charges and spin populations come from the DFT code's own form of intrinsic atomic orbitals, and bond orders are Wiberg–Mayer indices in similar orbitals.", "spin_orbit_coupling": "Its shift is that of self-consistent two-component PBE0, in a triple-zeta basis with spin–orbit core potentials on heavy atoms. A light degenerate radical has its first-order lowering instead, and a free F, Cl or Br atom has its hydride's shift plus that lowering (an atom's from the DFT code's built-in PBE atom)."}, "check_against_measurements": "On 25 measured binding enthalpies of neutral ligands (mostly CO on transition metals, and amines and ethers on group 13), ωB97M-V is off by a mean of 13 kJ/mol (12%), and misses the marks that were set beforehand. Its changes between like molecules are 52% off, and 23 of the 27 clear ones have the right sign. The other methods' mean errors are PBE0-D3(BJ) 14% (a miss), r²SCAN-D4 17% (a miss), ωB97M(2) 27% (a miss), CCSD(T) 9.9% on 18. CCSD(T)'s leaves out 2 cases with a free Cu atom or opposed spins, withheld by a rule made after this check showed that such values can be far off.", "check_of_the_search": "Of 139 random reactions that were searched again, with 2.5 times the effort and other random starts, 0 of 263 species and 2 of 32 saddles came out over 4 kJ/mol lower. The largest fall in a barrier was 41 kJ/mol (13%). The reaction enthalpies moved by a mean of 0.1 kJ/mol (0.04%). That leaves out 1 whose repeat hadn't ended.", "products_less_reactants": {"enthalpy_at_298_K_kJ_per_mol": {"ωB97M-V": 83.2, "PBE0-D3(BJ)": 95.8, "r²SCAN-D4": 105.5, "ωB97M(2)": 97.1, "CCSD(T)": 90.7}, "agreement": "The 5 values agree on its sign. They span 22 kJ/mol, or 27% of ωB97M-V's.", "its_parts_kJ_per_mol": {"ωB97M-V electronic energy": 89.7, "spin–orbit shift": -0.1, "PBE0-D3(BJ) zero-point energy": -7.8, "heating to 298 K": 1.4}, "PBE0-D3(BJ)_entropy_at_298_K_J_per_mol_K": 147, "ωB97M-V_Gibbs_energy_at_1_bar_kJ_per_mol": {"298 K": 39, "500 K": 9, "700 K": -20}, "D3(BJ)_dispersion's_part_of_PBE0's_value_kJ_per_mol": 8.6}, "the_broken_bond_in_PBE0-D3(BJ)": {"ligand": "CO", "distances_Å": {"Mo–C": 2.042}, "bond_order": 0.81, "relaxed_force_constant_N_per_m": 203, "ligand's_intrinsic_charge_e": -0.06, "ligand's_Bader_charge_e": -0.25, "electronic_energy_to_part_the_unrelaxed_fragments_kJ_per_mol": 180, "their_relaxation_afterwards_kJ_per_mol": {"the rest": -77, "the ligand": -2}}, "ceilings_on_the_rate": {"method": "A rough ceiling, as no path was searched: the equilibrium constant, times the rate at which the two products would rejoin if every collision of hard spheres 5 Å across did so, and at most kT/h. A barrier to rejoining, a change of spin or the need to line up makes the real rate lower, perhaps by powers of ten. It's the forward rate alone, in the high-pressure limit, so a small molecule at a reactor's pressure can be far slower, and a surface far faster. The rates aren't checked against measurements, and an error of 10 kJ/mol changes one 8-fold at 300 °C. The methods share their entropies, whose error can be tenfold too, and isn't in the spread.", "200 °C": {"log10_of_the_rate_per_s": {"ωB97M-V": 8.4, "PBE0-D3(BJ)": 7.0, "r²SCAN-D4": 6.0, "ωB97M(2)": 6.9, "CCSD(T)": 7.6}, "spread_across_methods_in_powers_of_ten": 2.5, "in_ωB97M-V": {"set_by": "the products' parting", "ΔH_kJ_per_mol": 82, "log10_of_the_prefactor_of_exp(−ΔH/RT)_per_s": 17.4}}, "300 °C": {"log10_of_the_rate_per_s": {"ωB97M-V": 10.0, "PBE0-D3(BJ)": 8.8, "r²SCAN-D4": 7.9, "ωB97M(2)": 8.7, "CCSD(T)": 9.3}, "spread_across_methods_in_powers_of_ten": 2.0, "in_ωB97M-V": {"set_by": "the products' parting", "ΔH_kJ_per_mol": 81, "log10_of_the_prefactor_of_exp(−ΔH/RT)_per_s": 17.3}}, "400 °C": {"log10_of_the_rate_per_s": {"ωB97M-V": 11.1, "PBE0-D3(BJ)": 10.1, "r²SCAN-D4": 9.3, "ωB97M(2)": 10.0, "CCSD(T)": 10.5}, "spread_across_methods_in_powers_of_ten": 1.7, "in_ωB97M-V": {"set_by": "the products' parting", "ΔH_kJ_per_mol": 79, "log10_of_the_prefactor_of_exp(−ΔH/RT)_per_s": 17.2}}}, "species": [{"species": "Mo(C2Me2)(CO)5", "name": "(2-butyne)pentacarbonylmolybdenum", "formula": "C9H6MoO5", "spin": "singlet", "spins_tried": ["singlet", "triplet", "quintet"], "starts_relaxed": {"by the learned potential": 34, "by DFT, until clearly higher": 4}, "in_PBE0-D3(BJ)": {"bonds_to_the_centre": [{"ligand": "C2Me2", "count": 1, "binds": "by 2 of its 2 possible donor atoms", "distances_Å": {"Mo–C": [2.476, 2.476]}, "sum_of_those_bonds'_orders": 0.41, "ligand's_intrinsic_charge_e": 0.04}, {"ligand": "CO", "count": 4, "distances_Å": {"Mo–C": 2.041}, "bond_order": 0.81, "relaxed_force_constant_N_per_m": 205, "ligand's_intrinsic_charge_e": -0.06}, {"ligand": "CO", "count": 1, "distances_Å": {"Mo–C": 1.977}, "bond_order": 1.03, "relaxed_force_constant_N_per_m": 271, "ligand's_intrinsic_charge_e": -0.06}], "angles_degrees": {"C–Mo–C": [88, 89, 91, 176, 177], "C–Mo–C2Me2": [91, 92, 180]}, "centre's_charge_e": {"intrinsic": 0.28, "Bader": 1.31}, "dipole_moment_D": 4.51, "highest_filled_level_eV": -6.19, "orbital_gap_eV": 4.56, "zero_point_energy_kJ_per_mol": 335.4, "entropy_at_298_K_J_per_mol_K": 567, "strongest_harmonic_infrared_bands_[cm⁻¹,km/mol]": [[395, 96], [617, 151], [2059, 3008], [2062, 2136], [2177, 170]], "atoms_Å": "Mo 0.000 0.000 0.000; C -0.233 2.990 -1.735; C -0.417 2.406 -0.411; C -0.658 2.256 0.780; C -1.032 2.497 2.169; H -0.906 2.537 -2.465; H 0.788 2.848 -2.093; H -0.439 4.061 -1.695; H -1.315 3.544 2.296; H -1.876 1.873 2.467; H -0.204 2.279 2.845; C -1.001 -0.174 -1.770; O -1.548 -0.321 -2.759; C -1.713 -0.526 0.978; O -2.660 -0.860 1.518; C 1.736 0.424 -0.987; O 2.714 0.622 -1.538; C 0.443 -1.921 -0.152; O 0.700 -3.033 -0.239; C 1.037 0.019 1.758; O 1.627 -0.023 2.732"}}, {"species": "Mo(C2Me2)(CO)4", "name": "(2-butyne)tetracarbonylmolybdenum", "formula": "C8H6MoO4", "spin": "singlet", "spins_tried": ["singlet", "triplet", "quintet"], "starts_relaxed": {"by the learned potential": 38, "by DFT, until clearly higher": 5}, "in_PBE0-D3(BJ)": {"bonds_to_the_centre": [{"ligand": "C2Me2", "count": 1, "binds": "by 2 of its 2 possible donor atoms", "distances_Å": {"Mo–C": [2.125, 2.126]}, "sum_of_those_bonds'_orders": 1.08, "ligand's_intrinsic_charge_e": -0.17}, {"ligand": "CO", "count": 2, "distances_Å": {"Mo–C": 1.979}, "bond_order": 1.04, "relaxed_force_constant_N_per_m": 240, "ligand's_intrinsic_charge_e": -0.09}, {"ligand": "CO", "count": 2, "distances_Å": {"Mo–C": 2.035}, "bond_order": 0.77, "relaxed_force_constant_N_per_m": 215, "ligand's_intrinsic_charge_e": -0.04}], "angles_degrees": {"C–Mo–C": [85, 97, 166], "C–Mo–C2Me2": [97, 131, 132]}, "centre's_charge_e": {"intrinsic": 0.45, "Bader": 1.36}, "dipole_moment_D": 4.27, "highest_filled_level_eV": -6.07, "orbital_gap_eV": 4.0, "zero_point_energy_kJ_per_mol": 314.2, "entropy_at_298_K_J_per_mol_K": 516, "strongest_harmonic_infrared_bands_[cm⁻¹,km/mol]": [[640, 64], [2036, 1559], [2072, 377], [2084, 1807], [2158, 330]], "atoms_Å": "Mo 0.000 0.000 0.000; C -1.284 -2.427 2.025; C -0.443 -1.842 0.964; C 0.440 -2.078 0.066; C 1.274 -3.112 -0.576; H -1.066 -1.964 2.989; H -1.122 -3.504 2.112; H -2.341 -2.249 1.821; H 2.333 -2.870 -0.475; H 1.097 -4.096 -0.134; H 1.063 -3.168 -1.645; C -1.082 0.999 -1.322; O -1.757 1.483 -2.110; C 1.066 1.543 0.637; O 1.732 2.368 1.071; C -1.390 0.608 1.357; O -2.166 0.960 2.111; C 1.389 -0.139 -1.481; O 2.164 -0.205 -2.312"}}, {"species": "CO", "name": "carbon monoxide", "formula": "CO", "smiles": "[C-]#[O+]", "spin": "singlet"}], "run_times": ["search over shapes, conformers and spins, with the learned potential OrbMol-v2, 3 runs (2 to 21 atoms): 11 to 222 s each on 4 vCPUs (AMD EPYC, Intel Xeon).", "PBE0-D3(BJ) relaxations and vibrations, in the DFT code (21 atoms): 1,095 s on 16 vCPUs (AMD EPYC).", "single points in four functionals, with PBE0's charges and bond orders, in the DFT code (21 atoms): 146 s on 16 vCPUs (AMD EPYC).", "PBE0-D3(BJ) relaxations and vibrations, in the DFT code (19 atoms): 1,199 s on 8 vCPUs (AMD EPYC).", "single points in four functionals, with PBE0's charges and bond orders, in the DFT code (19 atoms): 217 s on 8 vCPUs (AMD EPYC).", "PBE0-D3(BJ) relaxations and vibrations, in the DFT code (2 atoms): 6 s on 4 vCPUs (AMD EPYC).", "single points in four functionals, with PBE0's charges and bond orders, in the DFT code (2 atoms): 9 s on 4 vCPUs (AMD EPYC).", "PBE0 single points without and with spin–orbit coupling, in the DFT code, 2 runs (19 to 21 atoms): 20 to 73 s each on 8 vCPUs (AMD EPYC, Intel Xeon).", "CCSD(T) in a triple-zeta basis, and MP2 in a quadruple-zeta one, in the DFT code, 2 runs (19 to 21 atoms): 36 to 51 s each on one H200.", "PBE0 single points without and with spin–orbit coupling, in the DFT code (2 atoms): 3 s on 4 vCPUs (AMD EPYC).", "CCSD(T) in a triple-zeta basis, and MP2 in a quadruple-zeta one, in the DFT code (2 atoms): 3 s on 4 vCPUs (AMD EPYC).", "PBE0-D3(BJ) single points of the two unrelaxed fragments, in the DFT code (19 atoms): 184 s on 8 vCPUs (Intel Xeon)."]}